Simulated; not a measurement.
{"formula": "Fe2RhSi", "space_group": "F-43m", "property": "Bader charges", "method": {"name": "r²SCAN, with Bader's analysis of the density", "program": "our DFT code", "known_error": "In our tests on over 100 crystals, our DFT code's and VASP's mean charges of an element differed by 0.01 e in the median, and by about 0.3 e at most, in perchlorates, where our DFT code's match a calculation with all the electrons."}, "notes": ["Sites are numbered by element in the order of the structure's list, and are given only where an element's atoms differ by 0.05 e or more.", "A Bader charge is not an oxidation state: in a salt it's usually smaller, and in an alloy it also counts how the atoms share the space.", "Our own script averages the atoms' charges, and gives any maximum of the density on a bond between two like atoms of a non-metal or metalloid to those atoms.", "Electrons between the atoms, as in an electride, count as an atom's unless the density has a maximum there.", "The remaining notes are on the crystal's structure and ground state.", "r²SCAN puts the magnetic metals Cr, Fe and Co too low in energy beside many of their compounds, so one that has been made can seem unstable, most of all where that element is among its competing phases.", "r²SCAN can give a metal moments that are too large, or that the real one lacks, and can choose the wrong order."], "values": {"mean_charges_e": {"Fe": 0.31, "Rh": -0.94, "Si": 0.32}, "charges_of_unlike_sites_e": {"Fe1": 0.07, "Fe2": 0.54}, "mean_basin_volumes_Å3": {"Fe": 10.3, "Rh": 15.8, "Si": 11.5}}, "structure": {"cell": {"a": 5.769}, "sites": [["Fe", "4a", 0, 0, 0], ["Fe", "4c", 0.25, 0.25, 0.25], ["Rh", "4b", 0.5, 0.5, 0.5], ["Si", "4d", 0.75, 0.75, 0.75]], "relaxed_in": "r²SCAN", "starting_structure": "a calculated one from the Open Quantum Materials Database"}, "ground_state": {"method": "r²SCAN", "program": "our DFT code", "energy_above_hull_meV_per_atom": 59, "magnetic_order": "ferromagnetic"}, "notes_on_the_results": {"notes": ["The remaining notes are on the crystal's structure and ground state.", "The crystal lies 59 meV per atom above another structure of this formula, one from our own calculations in space group P4/nmm."]}, "run_times": {"this_property": ["Our DFT code, r²SCAN single point with Bader charges (4 atoms, 16×16×16 k-mesh, spin-polarised): 31 s on 4 vCPUs (AMD EPYC)."]}}